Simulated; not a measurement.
{"material": "amorphous Zr₉₁Al₉ oxynitride with 23% N", "family": "amorphous high-κ oxides", "design": {"base": "Zr", "second": "Al", "second_percent": 9, "third": null, "third_percent": 0, "fourth": null, "fourth_percent": 0, "nitrogen": 23}, "nominal_atomic_percent": {"Al": 3.27, "N": 14.65, "O": 49.03, "Zr": 33.05}, "method": "One cell of this glass, which learned potentials quenched from the melt and DFT then relaxed. One cell's values scatter about the glass's. Springs kept the hot anions from pairing. So fast a quench leaves more disorder than a real glass has, and the composition may really crystallise or unmix. VASP then calculated the cells in r²SCAN+rVV10 at one k-point, without spin. A cell counts as relaxed if no force is over 0.15 eV/Å. A learned potential proposes how the ions follow a strain or a field, and directions in which it slides are pinned. That can leave one cell's modulus a fifth too high. The moduli are Voigt's averages, an upper bound. Neighbours are counted within 1.32 times the cation's usual distance to its three nearest anions, and their means are over the cations. The mean bond length averages each kind of bond's median. The formation energy is from the elements' crystals and molecules, whose runs had their own cutoff and k-meshes, with no correction. The electrons' responses are plain r²SCAN's. The spectrum is of independent electrons on a finer mesh, with the empty bands raised by HSE06's shift. Tauc's line is fitted where α is 30,000 to 200,000 per cm, and no gap is given where it ends well below the cells' lowest transitions. The index is at 633 nm, from ε∞ in a finite field, with that spectrum's dispersion.", "check_against_measurements": {"summary": "Against measurements on dense films and bulk glasses of oxides and oxynitrides, this method's mean error, and its root-mean-square error in a change, were: density 1% low and 5% (45 cases); Young's modulus 18% low and 21% (29 cases); index 1% high and 3% (34 cases); dielectric constant κ 3% low and 37% (76 cases); Tauc gap 13% low and 23% (31 cases, and 1 with no value). Over amorphous materials of all sorts, they were 1% high and 2% for 50 bond lengths, and 1% high and 13% for 53 coordination numbers. No formation energy or thermal conductivity was compared.", "properties": {"density": {"bar": "met", "least_change_taken_as_resolved": "12%"}, "Young's modulus": {"bar": "missed, with an error in a change of 21% (23% among films), against a bar of 11% and 64% for predicting no change", "least_change_taken_as_resolved": "26%"}, "refractive index": {"bar": "missed, with an error in a change of 4.1% among films, against a bar of 3.5% and 19% for predicting no change", "least_change_taken_as_resolved": "7%"}, "dielectric constant κ": {"bar": "missed, with an error in a change of 37% (45% among films), against a bar of 15% and 90% for predicting no change", "least_change_taken_as_resolved": "57%"}, "Tauc gap": {"bar": "missed, with an error in a change of 23%, against a bar of 9% and 39% for predicting no change", "least_change_taken_as_resolved": "26%"}, "mean bond length": {"bar": "missed, with an error in a change of 2.7% among films, against a bar of 2% and 22% for predicting no change", "least_change_taken_as_resolved": "4%"}, "mean coordination number": {"bar": "missed, with an error in a change of 13% (15% among films), against a bar of 10% and 69% for predicting no change", "least_change_taken_as_resolved": "17%"}}}, "known_limit": "In the comparison with measurements, five of nine films with much La or Zr had a calculated κ of 1.6 to 1.8 times the measured one, though two of LaLuO₃ had a third too little. So a rise in κ that comes from adding either may not be real.", "atoms_in_the_cell": {"Al": 4, "N": 14, "O": 49, "Zr": 32}, "density_g_per_cm3": 5.152, "youngs_modulus_gpa": 129.934, "mean_coordination": 5.861, "mean_bond_length_angstrom": 2.107, "formation_energy_ev_per_atom": -3.111, "bulk_modulus_gpa": 114.051, "shear_modulus_gpa": 49.588, "failures": [], "structure_from_the_learned_potential": {"cubic_cell_side_angstrom": 10.899, "positions_angstrom": {"Al": [[2.64, 0.366, 9.949], [2.105, 10.134, 5.886], [7.436, 5.056, 1.503], [1.054, 4.913, 6.965]], "N": [[8.385, 0.598, 10.585], [6.887, 9.292, 0.514], [6.481, 3.15, 4.059], [7.365, 1.872, 6.317], [2.02, 7.209, 2.744], [0.703, 0.46, 9.941], [10.775, 5.91, 8.058], [1.88, 8.429, 10.848], [8.692, 3.428, 8.474], [3.283, 1.94, 9.212], [8.512, 10.632, 4.73], [4.068, 1.99, 3.393], [3.384, 4.949, 3.709], [4.447, 9.779, 2.654]], "O": [[6.592, 8.673, 5.842], [2.622, 4.411, 7.605], [1.573, 5.345, 0.247], [7.016, 9.019, 3.218], [0.988, 10.326, 2.282], [1.916, 0.251, 4.471], [10.095, 6.89, 4.903], [10.269, 2.907, 0.375], [8.952, 4.732, 2.444], [4.022, 3.814, 0.955], [2.568, 0.785, 0.763], [6.858, 9.811, 8.356], [8.838, 8.298, 6.665], [3.271, 8.884, 5.426], [10.322, 1.598, 5.049], [2.745, 6.843, 8.814], [9.32, 0.39, 7.655], [6.993, 3.52, 0.653], [0.45, 3.091, 7.579], [7.15, 1.157, 2.538], [1.618, 6.601, 6.181], [5.193, 7.386, 8.628], [10.476, 6.924, 0.633], [4.103, 10.145, 9.791], [8.255, 7.463, 9.214], [7.303, 6.825, 1.481], [4.591, 6.406, 5.951], [0.589, 4.633, 2.832], [4.351, 7.038, 0.698], [9.702, 9.392, 0.468], [8.765, 5.24, 10.753], [5.868, 4.949, 2.404], [8.974, 3.714, 5.386], [7.543, 6.286, 4.468], [2.187, 0.149, 7.338], [9.733, 8.94, 3.062], [3.074, 2.522, 5.755], [5.446, 0.142, 5.601], [6.453, 2.057, 9.127], [0.762, 4.3, 5.298], [9.757, 0.869, 2.458], [7.296, 5.676, 7.492], [0.483, 9.397, 5.687], [1.409, 2.166, 2.537], [5.314, 4.013, 6.245], [5.287, 4.418, 8.907], [5.392, 1.341, 0.484], [4.937, 7.294, 3.669], [0.014, 8.573, 8.672]], "Zr": [[8.194, 1.913, 4.216], [3.019, 0.365, 2.665], [8.345, 2.592, 10.374], [5.066, 2.126, 5.22], [0.974, 6.971, 9.772], [7.505, 10.725, 6.501], [8.211, 10.408, 1.979], [6.377, 10.87, 10.144], [6.892, 7.794, 7.674], [0.758, 8.387, 1.709], [5.606, 2.739, 2.205], [2.883, 6.857, 4.58], [3.758, 8.193, 10.005], [9.666, 2.272, 6.889], [10.697, 10.721, 4.094], [10.025, 10.366, 9.417], [9.947, 5.019, 4.267], [8.914, 5.465, 8.713], [4.174, 5.644, 7.719], [8.378, 8.164, 4.574], [10.63, 4.782, 1.071], [4.701, 2.89, 10.176], [6.751, 3.467, 7.616], [10.81, 7.745, 6.753], [8.523, 7.735, 0.234], [5.631, 8.224, 1.867], [5.052, 9.314, 4.565], [0.459, 1.188, 1.051], [5.77, 5.315, 4.434], [2.241, 2.153, 7.543], [2.156, 3.321, 4.017], [3.143, 5.61, 1.679]]}}, "structure_relaxed_by_dft": {"cubic_cell_side_angstrom": 10.891, "positions_angstrom": {"Al": [[2.641, 0.356, 9.919], [2.116, 10.139, 5.873], [7.44, 5.055, 1.502], [1.053, 4.913, 6.976]], "N": [[8.365, 0.576, 10.606], [6.872, 9.263, 0.489], [6.47, 3.151, 4.068], [7.35, 1.86, 6.313], [2.029, 7.22, 2.739], [0.704, 0.473, 9.907], [10.764, 5.91, 8.06], [1.891, 8.406, 10.838], [8.675, 3.42, 8.475], [3.301, 1.935, 9.2], [8.51, 10.624, 4.714], [4.053, 2.001, 3.397], [3.378, 4.957, 3.705], [4.434, 9.762, 2.64]], "O": [[6.592, 8.668, 5.824], [2.615, 4.398, 7.608], [1.563, 5.314, 0.252], [7.008, 9.029, 3.206], [0.991, 10.337, 2.272], [1.925, 0.269, 4.461], [10.091, 6.904, 4.907], [10.255, 2.908, 0.366], [8.933, 4.689, 2.456], [4.003, 3.814, 0.968], [2.562, 0.781, 0.74], [6.842, 9.798, 8.342], [8.831, 8.337, 6.649], [3.276, 8.887, 5.418], [10.306, 1.609, 5.032], [2.749, 6.807, 8.818], [9.321, 0.393, 7.648], [6.981, 3.521, 0.649], [0.433, 3.093, 7.601], [7.144, 1.152, 2.543], [1.62, 6.604, 6.195], [5.193, 7.353, 8.608], [10.47, 6.919, 0.646], [4.096, 10.128, 9.768], [8.257, 7.463, 9.181], [7.321, 6.824, 1.501], [4.591, 6.399, 5.939], [0.576, 4.637, 2.851], [4.373, 7.022, 0.686], [9.7, 9.382, 0.463], [8.745, 5.258, 10.759], [5.873, 4.95, 2.401], [8.96, 3.715, 5.401], [7.545, 6.292, 4.466], [2.195, 0.148, 7.335], [9.735, 8.955, 3.053], [3.06, 2.519, 5.759], [5.433, 0.142, 5.599], [6.449, 2.036, 9.139], [0.752, 4.302, 5.313], [9.748, 0.887, 2.455], [7.285, 5.664, 7.469], [0.494, 9.406, 5.68], [1.41, 2.181, 2.514], [5.291, 4.012, 6.264], [5.29, 4.4, 8.924], [5.374, 1.326, 0.502], [4.936, 7.29, 3.673], [0.026, 8.575, 8.662]], "Zr": [[8.197, 1.905, 4.205], [3.03, 0.364, 2.639], [8.337, 2.571, 10.378], [5.048, 2.122, 5.23], [0.982, 6.947, 9.763], [7.508, 10.704, 6.507], [8.215, 10.408, 1.967], [6.344, 10.851, 10.129], [6.886, 7.777, 7.648], [0.754, 8.39, 1.706], [5.608, 2.745, 2.222], [2.878, 6.857, 4.582], [3.777, 8.164, 9.98], [9.658, 2.281, 6.881], [10.702, 10.722, 4.086], [10.021, 10.346, 9.402], [9.925, 5.026, 4.275], [8.894, 5.456, 8.707], [4.185, 5.607, 7.705], [8.382, 8.184, 4.563], [10.616, 4.774, 1.081], [4.694, 2.886, 10.199], [6.741, 3.447, 7.625], [10.806, 7.755, 6.745], [8.507, 7.73, 0.216], [5.64, 8.203, 1.865], [5.058, 9.31, 4.55], [0.461, 1.198, 1.038], [5.778, 5.314, 4.439], [2.227, 2.153, 7.554], [2.144, 3.323, 4.016], [3.137, 5.614, 1.67]]}}, "run_times": ["melt and quench on the learned potential PET-MAD-S 1.6 (with VASP's single points, to correct its pressure), 6 runs (99 to 102 atoms): 6,214 to 12,239 s each on 4 vCPUs (AMD EPYC).", "r²SCAN+rVV10 relaxation in VASP, 6 runs (99 to 102 atoms): 265 to 603 s each on 16 vCPUs (AMD EPYC, Intel Xeon).", "r²SCAN response to a field in VASP, 4 runs (99 to 102 atoms): 1,186 to 2,412 s each on 16 vCPUs (AMD EPYC, Intel Xeon).", "r²SCAN+rVV10 force constants in VASP, 4 runs (99 to 102 atoms): 496 to 761 s each on 16 vCPUs (AMD EPYC).", "r²SCAN+rVV10 elastic constants in VASP, 6 runs (99 to 102 atoms): 742 to 1,518 s each on 16 vCPUs (AMD EPYC, Intel Xeon).", "HSE06 levels in VASP, 4 runs (99 to 102 atoms): 193 to 289 s each on 16 vCPUs (AMD EPYC, Intel Xeon).", "r²SCAN optical spectrum in VASP, 4 runs (99 to 102 atoms): 682 to 1,298 s each on 16 vCPUs (AMD EPYC, Intel Xeon)."]}